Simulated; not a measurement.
{"formula": "AcIBrF", "space_group": "R3m", "property": "electric field gradients and quadrupole couplings", "method": {"name": "r²SCAN+rVV10", "program": "dft", "known_error": "In our tests on 74 crystals, 83 quadrupole couplings of various elements lay typically 10% from the measured ones, and within 25% four times in five, though small ones can be far off."}, "notes": ["The gradients are for atoms at rest. Vzz is the tensor's principal value of largest size. A coupling is the size of eQVzz/h, for the isotope's tabulated quadrupole moment Q (Stone, IAEA, INDC(NDS)-0833, 2021).", "Spin–orbit coupling is left out, which can move the gradients at and beside I. In our tests it moved some heavy elements' by next to nothing, and Bi's in Bi₂Se₃ by over half.", "We haven't compared a gradient at Ac with measurement, so the known error doesn't cover it.", "The remaining notes are on the crystal's structure and ground state.", "The gap of a halide in r²SCAN+rVV10 is typically 25 to 35% too narrow, by our tests.", "With spin–orbit coupling a gap in r²SCAN+rVV10 is usually too narrow, so it needn't be nearer the real one than the gap without."], "structure": {"cell": {"a": 4.393, "c": 22.377}, "sites": [["Ac", "3a", 0, 0, 0], ["I", "3a", 0, 0, 0.2309], ["Br", "3a", 0, 0, 0.4207], ["F", "3a", 0, 0, 0.667]], "relaxed_in": "r²SCAN+rVV10", "starting_structure": "a calculated one from the Alexandria database"}, "values": {"sites": {"Ac": {"Vzz_1e21_V_per_m2": 28.7, "asymmetry": 0.0}, "I": {"Vzz_1e21_V_per_m2": 6.26, "asymmetry": 0.0, "isotope": "127I", "quadrupole_coupling_size_MHz": 104, "highest_NQR_line_MHz": 31.2}, "Br": {"Vzz_1e21_V_per_m2": 1.45, "asymmetry": 0.0, "Vzz_axis": "along c", "isotope": "79Br", "quadrupole_coupling_size_MHz": 10.8, "highest_NQR_line_MHz": 5.42}, "F": {"Vzz_1e21_V_per_m2": -4.3, "asymmetry": 0.0}}}, "ground_state": {"method": "r²SCAN+rVV10", "program": "dft", "energy_above_hull_meV_per_atom": 10, "magnetic_order": "none"}, "notes_on_the_results": {"notes": ["By Löwdin's projections, Br's p orbital along the axis of Vzz holds 1.77 electrons, and the two across it 1.77 each on average. These counts move charge from anions to cations, so they compare only between sites with like neighbours, and to about 0.03 electron. In our tests an imbalance of under 0.2 electron followed the gradient poorly."]}, "run_times": {"this_property": ["r²SCAN+rVV10 single point with electric field gradients (4 atoms, 338 k-points): 29 s on 4 vCPUs (Intel Xeon).", "r²SCAN+rVV10 single point (4 atoms, 338 k-points): 35 s on 4 vCPUs (Intel Xeon).", "Together these used 4.3 vCPU-minutes."]}}